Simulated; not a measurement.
{"formula": "In4As3P", "space_group": "P-43m", "property": "electronic permittivity and Born charges", "method": {"name": "HSE06 perturbation theory, with the ions held, on the structure from r²SCAN+rVV10", "program": "dft", "known_error": "In our tests of HSE06 on 19 crystals without moments, the electronic permittivity was typically 2% from the measured one, and at worst 35% too low."}, "notes": ["The indices and the reflectance, at normal incidence, hold well below the gap and above the vibrations, and the polarisability is by Clausius and Mossotti's relation.", "Tensors have x along a and y in the plane of a and b, and a Born tensor is that of the atom at its site's listed position, with a row for each direction of the field.", "The structure's stability wasn't tested in HSE06."], "caution": "Some of these results are doubtful; see the notes after them.", "values": {"electronic_permittivity": 11.0, "refractive_index": 3.31, "principal_refractive_indices": [3.312, 3.312, 3.312], "birefringence": 0.0, "reflectance_below_the_gap": 0.288, "electronic_polarisability_Å3_per_formula_unit": 40.3, "electronic_permittivity_tensor": [[11.0, 0, 0], [0, 11.0, 0], [0, 0, 11.0]], "born_charges_e": [{"site": "In", "mean": 2.57, "tensor": [[2.57, -0.01, -0.01], [-0.01, 2.57, -0.01], [-0.01, -0.01, 2.57]]}, {"site": "As", "mean": -2.47, "tensor": [[-2.35, 0, 0], [0, -2.53, 0], [0, 0, -2.53]]}, {"site": "P", "mean": -2.88}]}, "structure": {"cell": {"a": 6.032}, "sites": [["In", "4e", 0.246, 0.246, 0.246], ["As", "3c", 0, 0.5, 0.5], ["P", "1a", 0, 0, 0]], "relaxed_in": "r²SCAN+rVV10", "starting_structure": "an ordered model of a disordered alloy, made by putting other elements into a structure from the Materials Project or the Crystallography Open Database and relaxing it with the learned potential PET-OMat"}, "ground_state": {"method": "r²SCAN+rVV10", "program": "dft", "energy_above_hull_meV_per_atom": 3, "magnetic_order": "none"}, "notes_on_the_results": {"notes": ["Where the gap without exact exchange is narrow or closed, as it is here, HSE06's electronic permittivity can be far off.", "The remaining notes are on the crystal's structure and ground state.", "In r²SCAN+rVV10, a gap as narrow as this crystal's is often half the real one, or less."]}, "run_times": {"this_property": ["HSE06 single point (8 atoms, 54 k-points): 17 s on 16 vCPUs (AMD EPYC).", "HSE06 DFPT permittivity and Born charges with their ground state (8 atoms, 54 k-points, 1,600-point non-uniform k-mesh for the field's response in a reduced basis, 2×2×2 k-mesh for the exact exchange in that response): 12 min on 32 vCPUs (AMD EPYC).", "Together these used 6.6 vCPU-hours."]}}